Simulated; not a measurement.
{"formula": "K2NaRhF6", "space_group": "Fm-3m", "property": "large polarons", "method": {"name": "r²SCAN, by Fröhlich's model and Feynman's solution of it, from the band masses, the Born charges and the vibrations at Γ", "program": "dft", "known_error": "In our tests on six simple semiconductors and halides, the electrons' coupling lay within 20% of the value that follows from measurements in five (listed by Devreese, arXiv:cond-mat/0004497) and was half of it in CuCl (whose measured phonon we took from memory), and holes, edges of d or f bands and compounds of Pb, Bi or Po weren't tested."}, "notes": ["Masses are in electron masses, at the polar phonons' energy from each band edge, and α is the Fröhlich coupling. The model leaves out short-range forces, which can trap a carrier whatever its α.", "The remaining notes are on the crystal's structure and ground state.", "In our tests on compounds of Rh, Ir, Pd, Pt or Au with oxygen or a halogen, the gap in r²SCAN was typically 30 to 50% narrower than HSE06's, which may itself be too wide."], "caution": "Some of these results are doubtful; see the notes after them.", "structure": {"cell": {"a": 8.329}, "sites": [["K", "8c", 0.25, 0.25, 0.25], ["Na", "4a", 0, 0, 0], ["Rh", "4b", 0.5, 0.5, 0.5], ["F", "24e", 0.2626, 0, 0]], "relaxed_in": "r²SCAN", "starting_structure": "a measured one from the Crystallography Open Database"}, "values": {"electron_frohlich_coupling": null, "electron_polaron_binding_meV": null, "electron_polaron_mass_m_e": null, "hole_frohlich_coupling": null, "hole_polaron_binding_meV": null, "hole_polaron_mass_m_e": null, "mean_longitudinal_polar_phonon_meV": null}, "ground_state": {"method": "r²SCAN", "program": "dft", "energy_above_hull_meV_per_atom": 0, "magnetic_order": "none"}, "notes_on_the_results": {"notes": ["A vibration at Γ is imaginary, at 48i cm⁻¹, so the crystal would distort. That vibration's kinetic energy is 100% F.", "ε∞ is 2.24. What follows is for the undistorted crystal, and leaves out any vibration that stays imaginary with the long wave's own field. By the others, 1/ε∞ − 1/ε₀, as a mean over directions, is 0.307. The longitudinal polar modes that screen most lie between 18 and 74 meV. One mean stands for them only roughly. Of all this, only ε∞ counts as a value.", "Electrons, at X: the conductivity mass is 2.1, and α uses ⟨√m⟩² = 2.1. Summed over the polar modes, α is 9.76, and with a mean phonon of 31 meV the length √(ħ/2mω) is 7.7 Å. The polaron is bound by 401 meV, and its mass is 220. The polaron's binding and mass are unsure, since so strongly coupled a carrier may well trap itself and hop, which a large polaron's model doesn't describe. None of these numbers for the electrons counts as a value, since the crystal would distort.", "Holes, at X: the conductivity mass is 6.9, and α uses ⟨√m⟩² = 9.8, over 2 bands. Summed over the polar modes, α is 21.11, and with a mean phonon of 31 meV the length √(ħ/2mω) is 3.5 Å. The polaron is bound by 1550 meV, and its mass is 52000. With the band's anisotropy, the coupling is taken to add to the polaron's mass as α = 25.35 would in a round band. The bands' mixing, which is left out, would make the polaron heavier. By direction and band, the masses run from about 4.1 to 480 or more, so one mass stands for them only roughly. The polaron's binding and mass are unsure, since so strongly coupled a carrier may well trap itself and hop, which a large polaron's model doesn't describe. None of these numbers for the holes counts as a value, since the crystal would distort, and since in some directions their band turns back short of the energy at which its mass is fitted, which can make the conductivity mass several times too light."]}, "run_times": {"this_property": ["r²SCAN DFPT Γ-point phonons, permittivity and Born charges with their ground state (10 atoms, 5×5×5 k-mesh, further k-points of its own for the field's response): 18 s on 16 vCPUs (AMD EPYC).", "r²SCAN single point with band energies (10 atoms, 4×4×4 k-mesh, bands at 56 k-points): 14 s on 4 vCPUs (Intel Xeon).", "Together these used 5.7 vCPU-minutes."]}}